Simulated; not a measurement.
{"formula": "YCoRu2C", "space_group": "P4/mmm", "property": "relaxed structure and formation energy", "method": {"name": "r²SCAN", "program": "dft", "known_error": "On magnetic metals in our tests, it missed measured formation enthalpies by 0.08 eV per atom and volumes by 2% on average. Its competing phases and elements may have used any of our builds. Put on one zero, their energies agreed within 0.13 meV per atom in nine of ten, but about one magnetic run in fifty ended in another state."}, "notes": ["A learned potential took the relaxation's first steps, and DFT finished it. No distortion of lower symmetry was looked for, except any that an order of spins or orbitals brings, so the crystal may be unstable against one.", "The hull is built from a list of measured and predicted phases of these elements, in the same method. Most of those were relaxed by a learned potential and then loosely by DFT, which in a few left the potential's cell as it was.", "In our tests the cohesive energies of 22 transition metals missed by 0.4 eV per atom on average, and a compound carries its elements' errors in proportion.", "The states at the Fermi level are averaged over about 0.1 eV.", "Our list of phases has no other structure of this formula, so none was compared.", "r²SCAN puts the magnetic metals Cr, Fe and Co too low in energy beside many of their compounds, so one that has been made can seem unstable, most of all where that element is among its competing phases. In our tests, the formation energies of CoSb, Co₂P, Zr₂Co, HfCo₂, FeGe, FeSi and Cr₃Si lay about 0.1 to 0.2 eV per atom above measured ones, but those of Pt's alloys with Cr or Fe (CrPt₃, FePt, FePt₃ and Fe₃Pt) lay about as far below.", "r²SCAN can give a metal moments that are too large, or that the real one lacks, and can choose the wrong order."], "values": {"formation_energy_eV_per_atom": -0.175, "energy_above_hull_meV_per_atom": 74, "cohesive_energy_eV_per_atom": 5.99, "band_gap_eV": 0.0, "states_at_fermi_level_per_eV_per_atom": 0.4, "unenhanced_sommerfeld_coefficient_mJ_per_K2_per_mol_of_atoms": 0.95, "density_g_per_cm3": 8.86, "volume_Å3_per_atom": 13.56, "magnetic_order": "antiferromagnetic", "kind_of_order_is_decided_in_this_method": true, "net_moment_μB_per_formula_unit": 0.0, "dimensions_of_bonding": 3, "is_polar": false, "nearest_neighbours_Å": {"Co–C": 1.96, "Ru–C": 2.08, "Y–Ru": 2.86}, "neighbours": {"Y": "8 Ru at 2.86 Å and 4 Co at 2.94 Å [cuboctahedron]", "Co": "2 C at 1.96 Å (180° apart), 8 Ru at 2.86 Å and 4 Y at 2.94 Å", "Ru": "2 C at 2.08 Å (180° apart), 4 Y at 2.86 Å, 4 Co at 2.86 Å and 4 Ru at 2.94 Å", "C": "2 Co at 1.96 Å and 4 Ru at 2.08 Å [CCo₂Ru₄ octahedron]"}, "shortest_distances_of_other_pairs_Å": {"Y–Y": 3.92, "Co–Co": 3.92}, "lowest_mixture_of_other_formulas": [{"formula": "YCoC2", "space_group": "Cc", "share_of_atoms": 0.4, "formation_energy_eV_per_atom": -0.387, "structure_is_by_analogy": true}, {"formula": "YRu2", "space_group": "P6_3/mmc", "share_of_atoms": 0.3, "formation_energy_eV_per_atom": -0.314, "structure_is_from": "the Materials Project"}, {"formula": "Ru", "share_of_atoms": 0.2}, {"formula": "Co", "share_of_atoms": 0.1}], "energy_above_that_mixture_meV_per_atom": 74}, "structure": {"cell": {"a": 4.161, "c": 3.918}, "sites": [["Y", "1a", 0, 0, 0], ["Co", "1c", 0.5, 0.5, 0], ["Ru", "2e", 0, 0.5, 0.5], ["C", "1d", 0.5, 0.5, 0.5]], "relaxed_in": "r²SCAN", "before_relaxation": {"source": "a calculated one from the Alexandria database", "space_group": "P4/mmm", "cell": {"a": 4.173, "c": 3.928}, "sites": [["Y", "1a", 0, 0, 0], ["Co", "1c", 0.5, 0.5, 0], ["Ru", "2e", 0, 0.5, 0.5], ["C", "1d", 0.5, 0.5, 0.5]]}}, "notes_on_the_results": {"notes": ["The formation energy is relative to hcp Y (ferromagnetic in r²SCAN, unlike the real metal; the moments lower that metal by about 40 meV per Y atom), ferromagnetic fcc Co (lower in r²SCAN than its usual form), hcp Ru and graphite."]}, "run_times": {"relaxation_and_ground_state": ["The learned potential PET-OMat, first guess at the structure, which DFT may not use (5 atoms): 10 s on 4 vCPUs (AMD EPYC).", "r²SCAN single point, 10 runs: from 5 s (5 atoms, 432 k-points, light settings) to 28 s (10 atoms, 648 k-points, spin-polarised) on 4 vCPUs (AMD EPYC), summing to 2.2 min.", "r²SCAN relaxation (5 atoms, 588 k-points, spin-polarised, 6 steps): 11 s on 4 vCPUs (AMD EPYC).", "r²SCAN relaxation, 2 runs (10 atoms, spin-polarised, 4 steps): 15 s (300 k-points) and 20 s (648 k-points) on 16 vCPUs (AMD EPYC).", "r²SCAN single point with band energies (10 atoms, 648 k-points, bands at 165 k-points, spin-polarised): 22 s on 16 vCPUs (AMD EPYC).", "Together these used 25 vCPU-minutes."]}}